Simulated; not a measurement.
{"formula": "TlSrSeCl", "space_group": "R3m", "property": "effective masses", "method": {"name": "r²SCAN+rVV10 without spin–orbit coupling or phonons, as the bare bands' conductivity masses, averaged over each edge's carriers at 300 K", "program": "The DFT code and BoltzTraP2 26.3.1", "known_error": "Without spin–orbit coupling, masses in compounds of Tl, Pb, Bi, Po or At can be far off, and in our tests on two lead chalcogenides were about four times the measured ones or more."}, "notes": ["A carrier's mass is the harmonic mean over directions.", "The distance to the next band is the least at one k-point, among the states within 0.1 eV of the edge.", "Spin–orbit coupling on its heavy atoms can change the masses markedly.", "Coordinates of k are in the reciprocal axes of the conventional cell.", "The remaining notes are on the crystal's structure and ground state.", "Without spin–orbit coupling, the gap in r²SCAN+rVV10 of a halide of Tl or Pb is typically about 10% too narrow.", "With spin–orbit coupling a gap in r²SCAN+rVV10 is usually too narrow, so it needn't be nearer the real one than the gap without."], "structure": {"cell": {"a": 4.361, "c": 23.339}, "sites": [["Tl", "3a", 0, 0, 0], ["Sr", "3a", 0, 0, 0.1821], ["Se", "3a", 0, 0, 0.5895], ["Cl", "3a", 0, 0, 0.7833]], "relaxed_in": "r²SCAN+rVV10", "starting_structure": "a calculated one from the Alexandria database"}, "values": {"electron_mass_mₑ": 0.34, "electron_masses_by_direction_mₑ": {"in the ab plane": 0.32, "along c": 0.4}, "electron_density_of_states_mass_mₑ": 0.33, "effective_density_of_conduction_states_at_300_K_per_cm3": 4.7e+18, "conduction_bottom_at": "zone-boundary point k = (0, 0, 1.5)", "distance_to_the_next_conduction_band_eV": 2.09, "hole_mass_mₑ": 1.1, "hole_masses_by_direction_mₑ": {"in the ab plane": 1.8, "along c": 0.62}, "hole_density_of_states_mass_mₑ": 1.3, "effective_density_of_valence_states_at_300_K_per_cm3": 3.8e+19, "valence_top_at": "zone-boundary point k = (0, 0, 1.5)", "distance_to_the_next_valence_band_eV": 0.37}, "ground_state": {"method": "r²SCAN+rVV10", "program": "dft", "energy_above_hull_meV_per_atom": 47, "magnetic_order": "none"}, "run_times": {"this_property": ["r²SCAN+rVV10 single point with band energies, 4 runs (4 atoms, 81 k-points): from 6 s (bands at 34 k-points) to 21 s (bands at 217 k-points) on 4 vCPUs (Intel Xeon), summing to 49 s.", "r²SCAN+rVV10 single point with band energies, 2 runs (4 atoms, 81 k-points, bands at 320 k-points): 5 to 9 s each on 16 vCPUs (Intel Xeon).", "BoltzTraP2, band interpolation and Boltzmann transport (4 atoms, 4 bands, 387 irreducible k-points): 18 s on 4 vCPUs (Intel Xeon).", "Together these used 8.2 vCPU-minutes."]}}